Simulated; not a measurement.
{"formula": "NiPt6Sb", "space_group": "Fmmm", "property": "plasma frequency and Fermi velocity", "method": {"name": "r²SCAN", "program": "The DFT code and BoltzTraP2 26.3.1", "known_error": "In our tests on 28 metals, its plasma frequencies missed the measured ones by 13% in the median and were mostly too high, most of all in the magnets Fe and FeSn, at 1.7 and 2.6 times the measured."}, "notes": ["BoltzTraP2 interpolated the bands from 1915 irreducible k-points. The sums over the Fermi surface are at 300 K, without spin–orbit coupling. The plasma frequency is Drude's, unscreened. All electrons are taken to have one mean free path λ, which isn't calculated. Correlations that make electrons heavier are left out.", "These are the figures of the magnetic order that is given, and can change much with that order.", "The remaining notes are on the crystal's structure and ground state.", "r²SCAN can give a metal moments that are too large, or that the real one lacks, and can choose the wrong order."], "caution": "The crystal's structure or ground state is in some doubt; see the notes after the results.", "values": {"plasma_frequency_eV": 4.34, "rms_fermi_velocity_1e5_m_per_s": 3.54, "resistivity_times_mean_free_path_1e-16_ohm_m2": 11.3, "lowest_plasma_frequency_eV": 3.76, "highest_plasma_frequency_eV": 4.76, "resistivity_times_mean_free_path_along_best_axis_1e-16_ohm_m2": 9.13, "resistivity_times_mean_free_path_along_worst_axis_1e-16_ohm_m2": 14.0, "spin_polarisation_of_current_percent": 34}, "structure": {"cell": {"a": 5.541, "b": 7.664, "c": 11.595}, "sites": [["Ni", "4a", 0, 0, 0], ["Pt", "8i", 0, 0, 0.2437], ["Pt", "16j", 0.25, 0.25, 0.122], ["Sb", "4b", 0, 0, 0.5]], "relaxed_in": "r²SCAN", "starting_structure": "a calculated one from the Alexandria database"}, "ground_state": {"method": "r²SCAN", "program": "dft", "energy_above_hull_meV_per_atom": 81, "magnetic_order": "ferromagnetic", "kind_of_order_is_decided_in_this_method": false}, "notes_on_the_results": {"notes": ["The plasma frequency is 4.76 eV along a, 4.43 along b and 3.76 along c, with a root mean square of 4.34.", "The resistivity times λ is 9.13 × 10⁻¹⁶ Ω m² along a, 11.7 along b and 14.0 along c, with a harmonic mean of 11.3.", "The mean plasma frequency is 3.55 eV for the majority spin and 2.50 eV for the minority spin, which add in squares. In these sums the two spins have 0.23 and 0.65 states per eV and atom, with root-mean-square velocities of 5.65 and 2.38 × 10⁵ m/s. With one relaxation time, the current's spin polarisation is 34%, in favour of the majority spin.", "The remaining notes are on the crystal's structure and ground state.", "The magnetic order is undecided, since the lowest states are too close to rank with confidence.", "A non-collinear magnetic order, of which none was calculated, is likely to be lower."]}, "run_times": {"this_property": ["r²SCAN single point with band energies, 11 runs (8 atoms, 1,152 k-points, spin-polarised): from 24 s (bands at 106 k-points) to 47 s (bands at 349 k-points) on 16 vCPUs (AMD EPYC), summing to 6.8 min.", "BoltzTraP2, band interpolation and Boltzmann transport, 4 runs (8 atoms, 16 bands): from 8 s (106 irreducible k-points) to 32 s (1,915 irreducible k-points) on 4 vCPUs (AMD EPYC), summing to 59 s.", "Together these used 1.9 vCPU-hours."]}}